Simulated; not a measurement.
{"formula": "C14H14CoN2O8", "space_group": "P-1", "property": "refractive index and optical absorption", "method": {"name": "r²SCAN+rVV10 by independent particles, moved to HSE06's gap, without excitons, local fields, phonons or spin–orbit coupling", "program": "dft", "known_error": "We have no test on magnets, and in our tests on 54 other crystals with direct gaps over 1.2 eV, it missed the refractive index measured below the gap by 3% on average."}, "notes": ["The onsets share the error of HSE06's gap. In our tests on 44 magnetic insulators of 3d metals, HSE06 missed the measured gap, mostly an edge of absorption, by 0.7 eV on average, and was usually too wide.", "The remaining notes are on the crystal's structure and ground state.", "Without a U, the gap in r²SCAN+rVV10 of a compound with moments on an open d shell can be several times too narrow.", "r²SCAN+rVV10 can choose the wrong magnetic order, or give one to a crystal that really has none."], "caution": "Some of these results are doubtful; see the notes after them.", "structure": {"cell": {"a": 5.237, "b": 6.962, "c": 9.707, "alpha": 88.4, "beta": 83.15, "gamma": 75.44}, "sites": [["N", "2i", 0.1347, 0.3206, 0.8308], ["H", "2i", 0.2468, 0.5357, 0.0933], ["H", "2i", 0.2788, 0.0094, 0.4349], ["H", "2i", 0.3565, 0.3908, 0.3224], ["H", "2i", 0.3803, 0.8152, 0.8454], ["H", "2i", 0.446, 0.3125, 0.5113], ["H", "2i", 0.5177, 0.1861, 0.7498], ["H", "2i", 0.4761, 0.197, 0.0152], ["Co", "1a", 0, 0, 0], ["C", "2i", 0.0316, 0.4681, 0.5699], ["C", "2i", 0.0552, 0.9374, 0.691], ["C", "2i", 0.0677, 0.0183, 0.4405], ["C", "2i", 0.1058, 0.5592, 0.1856], ["C", "2i", 0.1599, 0.4845, 0.3143], ["C", "2i", 0.2843, 0.3548, 0.5942], ["C", "2i", 0.3318, 0.2823, 0.7244], ["O", "2i", 0.1033, 0.0117, 0.1988], ["O", "2i", 0.1749, 0.2317, 0.9515], ["O", "2i", 0.3009, 0.8609, 0.6857], ["O", "2i", 0.3609, 0.7941, 0.9475]], "relaxed_in": "r²SCAN+rVV10", "starting_structure": "a measured one from the Crystallography Open Database"}, "values": {"refractive_index_at_long_wavelengths": 1.88, "electronic_permittivity": 3.53, "refractive_index_at_589_nm": 1.99, "refractive_index_at_589_nm_by_polarisation": {"at 25° from b": 1.56, "at 33° from a": 1.86, "at 22° from c": 2.43}, "birefringence_at_long_wavelengths": 0.679, "birefringence_at_589_nm": 0.869, "abbe_number": null, "onset_of_direct_absorption_at_1_per_μm_eV": 2.69, "onset_above_band_gap_eV": 0.16, "onset_of_direct_absorption_at_10_per_μm_eV": 3.12, "direct_absorption_at_589_nm_per_μm": 0, "efficiency_of_an_ideal_solar_cell_0.5_μm_thick_by_direct_absorption_percent": 8.7}, "ground_state": {"method": "r²SCAN+rVV10", "program": "dft", "energy_above_hull_meV_per_atom": 268, "magnetic_order": "antiferromagnetic"}, "notes_on_the_results": {"notes": ["Every transition is moved up by 1.60 eV, which makes the least direct gap 2.54 eV, as in HSE06. That is also its band gap, to within 0.02 eV.", "The transition across r²SCAN+rVV10's least direct gap is forbidden or nearly so: its Kane energy 2|p|²/m is under 0.01 eV. No transition at that point up to 3.0 eV higher has a mean Kane energy of 1 eV.", "Some polarisation reaches 1 per μm at 2.65 eV, and at 4.46 eV all of them do, a spread of 1.81 eV. The first polarisation lies at 38° from c and the last at 28° from a, 70° apart.", "Up to 10 eV, the mean ε₂, smoothed, has peaks of 2.7 at 3.5 eV, 3.0 at 4.7 eV and 2.9 at 6.6 eV.", "The mean index rises by 0.1359 from 656 to 486 nm, for an Abbe number of 7.3, which doesn't count, since the crystal absorbs at or near those wavelengths.", "Sunlight (AM1.5G) offers 5.8 mA/cm² above the band gap of 2.54 eV, of which a film 500 nm thick on a mirror, with no reflection at its front, absorbs 4.2. With only the radiative loss of a perfect absorber with that gap, a film's efficiency would be 8.7%. That is as uncertain as the absorption near the edge.", "The shift exceeds the gap that it corrects, so the strength of the absorption near the edge is uncertain. Where that absorption is strong, the index is uncertain too, even at long wavelengths. In a magnet one shift for all transitions is crude, and those within an ion's own shell, which colour many such crystals, are missing. Local fields would lower the index and the absorption most for light polarised perpendicular to its layers. In our tests on four layered semiconductors, that index less the one within the layers was 0.2 to 0.6 too high, so a large birefringence may be half the real one, and a small one many times too small or of the wrong sign.", "The remaining notes are on the crystal's structure and ground state.", "Its volume ends 6% smaller than in the measured structure from which it began. The calculation leaves out thermal and zero-point expansion."]}, "run_times": {"this_property": ["HSE06 single point with band energies (78 atoms, 12 k-points, bands at 7 k-points, spin-polarised): 1.9 min on 32 vCPUs (AMD EPYC).", "r²SCAN+rVV10 single point with independent-particle optics, 2 runs (78 atoms, 72 k-points, spin-polarised): 4.1 min (1 k-point for the optics, 101 empty bands) and 89 min (184 empty bands) on 16 vCPUs (AMD EPYC).", "Together these used 26 vCPU-hours."]}}